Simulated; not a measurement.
{"formula": "Y3IrO7", "space_group": "Cmcm", "property": "a calculation that gave no result", "of": {"calculation": "the vibrations' shifts with pressure"}, "method": {"name": "the vibrations' shifts with pressure, for the crystal as relaxed in r²SCAN", "program": "dft"}, "notes": ["The remaining notes are on the crystal's structure and ground state.", "The magnetic orders were compared without spin–orbit coupling, which is strong on Ir, and can change which is lowest.", "r²SCAN can choose the wrong magnetic order, or give one to a crystal that really has none."], "caution": "Some of these results are doubtful; see the notes after them.", "structure": {"cell": {"a": 7.414, "b": 10.44, "c": 7.356}, "sites": [["Y", "4a", 0, 0, 0], ["Y", "8g", 0.2339, 0.2663, 0.25], ["Ir", "4b", 0, 0.5, 0], ["O", "4c", 0, 0.1365, 0.25], ["O", "4c", 0, 0.4286, 0.25], ["O", "4c", 0, 0.8685, 0.25], ["O", "16h", 0.1974, 0.3771, 0.5275]], "relaxed_in": "r²SCAN", "starting_structure": "a calculated one from the Alexandria database"}, "ground_state": {"method": "r²SCAN", "program": "dft", "energy_above_hull_meV_per_atom": 0, "magnetic_order": "antiferromagnetic"}, "notes_on_the_results": {"notes": ["No shifts with pressure are given, since the cell's shape doesn't follow smoothly.", "The remaining notes are on the crystal's structure and ground state.", "The crystal's relaxation began in space group C222_1 with 22 atoms in the primitive cell, and ended within 0.03 Å of the higher symmetry of space group Cmcm.", "Learned potentials relaxed some other structures of this formula and put them higher, and DFT didn't calculate them, so one may still be lower.", "In its magnetic order, a distortion strains the crystal by up to 0.6% and shifts atoms by up to 0.04 Å, which is averaged out in the structure that is given.", "Without a U, the gap in r²SCAN of a compound with moments on an open d shell can be several times too narrow.", "By the formula's charges, its Ir has four 5d electrons, and in an octahedron spin–orbit coupling usually leaves such an ion with no moment (J = 0). So the real crystal may well have no moments on Ir, and no order of them. In our tests K₂OsBr₆ and Ba₂YIrO₆ kept their moments even with the coupling, though both are really non-magnetic (Warzanowski et al., doi:10.1103/PhysRevB.108.125120, 2023; and Hammerath et al., arXiv:1707.06027, 2017)."]}, "run_times": {"this_calculation": ["r²SCAN relaxation in a fixed cell, 9 runs (44 atoms, 75 k-points, spin-polarised): from 56 s (1 step) to 2.4 min (5 steps) on 16 vCPUs (AMD EPYC), summing to 18 min."]}}